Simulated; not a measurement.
{"material": "amorphous Sn₇₂Si₁₉In₉ oxide", "family": "amorphous oxide semiconductors", "design": {"base": "Sn", "second": "In", "second_percent": 9, "third": "Si", "third_percent": 19, "fourth": null, "fourth_percent": 0}, "nominal_atomic_percent": {"In": 3.05, "O": 66.16, "Si": 6.43, "Sn": 24.37}, "method": "The learned potential PET-MAD-S 1.6 cooled 6 melts of about 100 atoms (starting temperature 3000 to 3800 K) at 67 to 84 K/ps, with its pressure corrected to DFT's, to 45% of their starting temperature, and then to 300 K in a few ps. r²SCAN+rVV10 then relaxed each glass's atoms and volume at 0 K. Springs kept the hot anions from pairing. So fast a quench leaves more disorder than a real glass has, and the composition may really crystallise or unmix. VASP then calculated the cells in r²SCAN+rVV10 at one k-point, without spin. A cell counts as relaxed if no force is over 0.15 eV/Å. A learned potential proposes how the ions follow a strain or a field, and directions in which it slides are pinned. That can leave one cell's modulus a fifth too high. The moduli are Voigt's averages, an upper bound. Neighbours are counted within 1.32 times the cation's usual distance to its three nearest anions, and their means are over the cations. The mean bond length averages each kind of bond's median. The formation energy is from the elements' crystals and molecules, whose runs had their own cutoff and k-meshes, with no correction. The electrons' responses are plain r²SCAN's. ε∞ is from our DFT code, by perturbation theory on a 3×3×3 mesh, with the cells as VASP had relaxed them. The ions' part of κ is VASP's, with Born charges from a finite field at one k-point. The spectrum is VASP's, of independent electrons on a 3×3×3 mesh, with the empty bands raised by HSE06's shift. Tauc's line is fitted where α is 30,000 to 200,000 per cm, and no gap is given where it ends well below the cells' lowest transitions. The index is at 633 nm, from our DFT code's ε∞, with that spectrum's dispersion.", "check_against_measurements": {"summary": "Against measurements on dense films and bulk glasses of oxides and oxynitrides, this method's mean error, and its root-mean-square error in a change, were: density 1% low and 5% (45 cases); Young's modulus 18% low and 21% (29 cases); index 1% high and 3% (34 cases); dielectric constant κ 3% low and 37% (76 cases); Tauc gap 13% low and 23% (31 cases, and 1 with no value). Over amorphous materials of all sorts, they were 1% high and 2% for 50 bond lengths, and 1% high and 13% for 53 coordination numbers. No formation energy or thermal conductivity was compared. Those cases had ε∞ from VASP's finite field at one k-point, so the index and κ with our DFT code's ε∞ haven't been compared with measurements.", "properties": {"density": {"bar": "met", "least_change_taken_as_resolved": "12%"}, "Young's modulus": {"bar": "missed, with an error in a change of 21% (23% among films), against a bar of 11% and 64% for predicting no change", "least_change_taken_as_resolved": "26%"}, "refractive index": {"bar": "missed, with an error in a change of 4.1% among films, against a bar of 3.5% and 19% for predicting no change", "least_change_taken_as_resolved": "7%"}, "dielectric constant κ": {"bar": "missed, with an error in a change of 37% (45% among films), against a bar of 15% and 90% for predicting no change", "least_change_taken_as_resolved": "57%"}, "mean bond length": {"bar": "missed, with an error in a change of 2.7% among films, against a bar of 2% and 22% for predicting no change", "least_change_taken_as_resolved": "4%"}, "mean coordination number": {"bar": "missed, with an error in a change of 13% (15% among films), against a bar of 10% and 69% for predicting no change", "least_change_taken_as_resolved": "17%"}}}, "density_g_per_cm3": {"mean": 5.843, "standard_error": 0.06, "cells": 6}, "youngs_modulus_gpa": {"mean": 106.741, "standard_error": 7.434, "cells": 6}, "refractive_index": {"mean": 2.018, "standard_error": 0.012, "cells": 4}, "static_dielectric_constant": {"mean": 13.144, "standard_error": 0.539, "cells": 4}, "tauc_gap_ev": {"mean": 2.56, "standard_error": 0.029, "cells": 4}, "mean_coordination": {"mean": 5.456, "standard_error": 0.047, "cells": 6}, "mean_bond_length_angstrom": {"mean": 2.013, "standard_error": 0.006, "cells": 6}, "formation_energy_ev_per_atom": {"mean": -1.94, "standard_error": 0.005, "cells": 6}, "reuss_lower_bound_on_youngs_modulus_gpa": 95.315, "neighbours": {"In": {"O": {"number": 5.778, "median_distance_angstrom": 2.162}}, "O": {"In": {"number": 0.261, "median_distance_angstrom": 2.162}, "Si": {"number": 0.396, "median_distance_angstrom": 1.634}, "Sn": {"number": 2.133, "median_distance_angstrom": 2.066}}, "Si": {"O": {"number": 4.051, "median_distance_angstrom": 1.634}}, "Sn": {"O": {"number": 5.789, "median_distance_angstrom": 2.066}}}, "spectrum": {"note": "Near and below the gap it includes the defect states that so fast a quench leaves.", "photon_energy_ev": [1.6, 2.1, 2.6, 3.1, 3.6, 4.1, 4.6, 5.1, 5.6], "epsilon_2": [0.0, 0.0, 0.019, 0.128, 0.397, 0.683, 0.965, 1.191, 1.42]}, "notes_on_the_results": {"remarks": ["HSE06's highest filled and lowest empty levels at Γ, which may be a defect's, lie 2.31, 2.40, 2.43, 2.55 eV apart in the cells. It puts the six levels on each side of the gap 1.14 eV further apart, on average, than r²SCAN does.", "Tauc's line is fitted to the cells' mean r²SCAN spectrum of independent electrons, raised by that much, where α is 30,000 to 200,000 cm⁻¹. α first reaches 10,000 cm⁻¹ at 3.15 eV and 100,000 cm⁻¹ at 4.55 eV.", "The cells' own indices are 2.051, 2.001, 2.014, 2.004, and those cells' mean density is 5.825 g/cm³."]}, "run_times": ["r²SCAN response to a field in our DFT code, 4 runs (100 to 101 atoms): 27 to 34 s each on one H100."]}